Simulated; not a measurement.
{"formula": "Rb3BiSc2Se6", "space_group": "C2/m", "property": "effective masses", "method": {"name": "r²SCAN+rVV10 without spin–orbit coupling or phonons, as the bare bands' conductivity masses, averaged over each edge's carriers at 300 K", "program": "The DFT code and BoltzTraP2 26.3.1", "known_error": "Without spin–orbit coupling, masses in compounds of Tl, Pb, Bi, Po or At can be far off, and in our tests on two lead chalcogenides were about four times the measured ones or more."}, "notes": ["A carrier's mass is the harmonic mean over directions.", "The distance to the next band is the least at one k-point, among the states within 0.1 eV of the edge.", "Spin–orbit coupling on its heavy atoms can change the masses markedly.", "Coordinates of k are in the reciprocal axes of the conventional cell.", "The remaining notes are on the crystal's structure and ground state.", "Without spin–orbit coupling, the gap in r²SCAN+rVV10 of a compound of Pb, Bi or Po can be far wider than the real one, as it is in PbTe and Bi₂Te₃.", "With spin–orbit coupling a gap in r²SCAN+rVV10 is usually too narrow, so it needn't be nearer the real one than the gap without."], "values": {"electron_mass_mₑ": 1.5, "electron_masses_by_direction_mₑ": {"at 19° from the normal to the ab plane": 1.1, "along b": 1.7, "at 19° from a": 1.9}, "electron_density_of_states_mass_mₑ": 2.0, "effective_density_of_conduction_states_at_300_K_per_cm3": 7.3e+19, "conduction_bottom_at": "zone-boundary point k = (0, 1, 0)", "distance_to_the_next_conduction_band_eV": 0.04, "hole_mass_mₑ": 1.2, "hole_masses_by_direction_mₑ": {"along a": 0.73, "along b": 0.89, "normal to the ab plane": 13}, "hole_density_of_states_mass_mₑ": 4.7, "effective_density_of_valence_states_at_300_K_per_cm3": 2.5e+20, "valence_top_at": "near k = (0.21, 0.04, −0.09)", "distance_to_the_next_valence_band_eV": 0.16}, "structure": {"cell": {"a": 7.117, "b": 12.319, "c": 8.191, "beta": 106.84}, "sites": [["Rb", "2a", 0, 0, 0], ["Rb", "4g", 0, 0.3394, 0], ["Bi", "2d", 0, 0.5, 0.5], ["Sc", "4h", 0, 0.1673, 0.5], ["Se", "4i", 0.211, 0, 0.6906], ["Se", "8j", 0.2407, 0.3238, 0.6931]], "relaxed_in": "r²SCAN+rVV10", "starting_structure": "a calculated one from the Alexandria database"}, "ground_state": {"method": "r²SCAN+rVV10", "program": "dft", "energy_above_hull_meV_per_atom": 5, "magnetic_order": "none"}, "run_times": {"this_property": ["r²SCAN+rVV10 single point with band energies, 6 runs (12 atoms, 24 k-points): from 6 s (bands at 55 k-points) to 49 s (bands at 320 k-points) on 16 vCPUs, summing to 2.2 min.", "r²SCAN+rVV10 single point with band energies (12 atoms, 24 k-points, bands at 1 k-point): 11 s on 4 vCPUs (Intel Xeon).", "BoltzTraP2, band interpolation and Boltzmann transport (12 atoms, 7 bands, 619 irreducible k-points): 29 s on 4 vCPUs (AMD EPYC).", "Together these used 38 vCPU-minutes."]}}